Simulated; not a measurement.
{"film": "TiSi2", "face": "C54-TiSi₂(131)", "precursor": "Ti(CH3CH(CH3)O)4", "co_reactants": ["SiH4"], "about": "A calculated cycle of thermal atomic layer deposition (ALD), in growth on one face of the film itself, so it says nothing of nucleation on another material. Its values are calculated, and use a measurement only where they say so. The precursor and the process may never have been tried, and volatility wasn't calculated. * marks an adsorbed species, (g) a gas and (s) a solid. Formulas show which atoms are joined, and no multiple bonds.", "caveat": "In rev-vdW-DF2's tests of this slab with Cl, CO and an adatom, a finer k-mesh than the energies' moved an energy of adsorption by up to 0.01 eV (0.8%), a wider cell (where the site was the same) by 0.008 eV (0.5%), and more held layers by 0.01 eV (0.7%), where the percentages are of those energies' mean size. By rev-vdW-DF2's static energies this ending would take up more Si even at the film's Si-poor limit, so a lone fragment here binds to a face that would probably be partly covered. The film is taken to be this form of the crystal, though it may grow in another, or be amorphous.", "series": ["Thermal ALD on C54-TiSi₂(131) with SiH4, in which the metal's precursor changes", "Thermal ALD on C54-TiSi₂(131) from Ti(CH3CH(CH3)O)4, in which the co-reactant changes", "Thermal ALD from Ti(CH3CH(CH3)O)4 and SiH4, in which the film or its face changes"], "conditions": "Ti(CH3CH(CH3)O)4 at 10 Pa for 2 s, then SiH4 at 100 Pa for 10 s, each followed by 5 s in vacuum.", "method": {"slab": "The slab was cut from the crystal at rev-vdW-DF2's lattice (a = 4.805, b = 8.267, c = 8.541 Å), and is 7.5 Å thick, with its lowest 50% of atoms held and Si and Ti outermost. In rev-vdW-DF2 its surface energy is 10% above that of the lowest face that was tried, (111), at chemical potentials midway between those of the film's equilibria with its two neighbouring solids.", "dft": "Plane-wave PAW DFT in our DFT code. Each adsorbed fragment and each step was calculated alone on a slab about 11 to 14 Å wide. Learned potentials proposed poses and paths, and rev-vdW-DF2 gave the structures and the adsorbates' harmonic vibrations. r²SCAN+rVV10, optB88-vdW and RPBE are single points on those. optB88-vdW is close kin to rev-vdW-DF2, so their agreement shows little. RPBE has no dispersion, and can leave a molecule unbound on those structures, which acts as a false barrier to its landing, so its kinetics means little for bulky precursors.", "network": "The steps were listed by rule: the loss of each ligand, the scissions of small fragments, chosen transfers of H and of ligands, and the ways to volatile products. A step outside that list may be faster. A metal complex or silane that any of our cycles doses is taken only in the pose in which it lands, even where a step makes it on the face. Some have a form that is lower by 0.2 to about 2 eV, so such a step can be far too slow. A larger ligand breaks down only by the one or two routes that a rough search with the learned potential PET-MAD found easiest, and takes H in one order. That choice matters: for one Ru precursor, adding other cycles' carbon fragments cut the growth 7 to 600 times, and the precursor's own deposition thousands of times.", "rates": "Harmonic transition-state theory, on the adsorbates' own modes less a saddle's lowest, with those under 50 cm⁻¹ raised to that, and ideal gases with their full entropy. There's no tunnelling, and equivalent paths count once. Diffusion and a molecule's landing in its adsorbed state are assumed to have no barrier. An atom joins or leaves a solid, with no barrier, as a bare adatom. On a flat face a lone one usually lies well above the solid, so the last ligand may leave more easily at a real step or island. A metal atom can also do so with one of the face's O, as at a kink, and in a further run with one halogen. Either can give etching, which may or may not be real. Where DFT's layers of a compound film's own elements, or of Al or Zn, gather into islands, atoms also pass straight between those and the solids, which can speed etching as well as growth, though a step's values are a lone adatom's. Other atoms first have to leave theirs.", "simulation": "Our own mean-field rate equations, with 15 sites a nm² and nothing fitted to measurements, ran from the clean face for up to 100 cycles. Residues can go on building up for thousands, so even a growth that isn't marked as still changing may later fall, or stop. By-products never return, one with a metal, Si or B but no C or H leaves no faster than its vapour pressure in that functional allows (where it isn't also a reactant, and the calculated solids and 100 Pa of O2 can make it up; RPBE's is often many powers of ten above the others', and can give false etching), and the face keeps its structure. In a cycle, residues stay on top and block the face, and a solid that their chemical potentials favour is only noted. The precursor was also run by itself, on the steps that all its cycles on this face share, and once more with its metal's carbides, nitrides, oxides and phosphides free to grow and one atomic layer of the film within reach. Any carbon of its own can also become graphite, with no barrier, in a third such run, and in no other. In those three its own O, and its N except on a nitride, are crowded as its other fragments are. No other solid has a surface of its own, so the model can miss the growth of an oxide that ends a real window. The cycles ended sooner only where they repeated exactly, or were very slow to integrate. Any others are marked as still changing if their deposit varied by over 5% plus 0.005 atoms a nm² in the last 30, unless they swing. A swing's mean can depend on the time steps. The metal and each calculated compound of the film's two elements can grow, with no barrier to nucleation or to mixing, though a bare metal atom reaches a compound only through its pure solid, and one atomic layer of the earlier film can react in each cycle, or in the whole of a reactant's run by itself. Many windows rest on that depth. Si or B that nothing takes up stays adsorbed, so its dose limits itself by assumption. Bare foreign adatoms that are under 1e-20 a site name no solid, unless the face also holds islands of them, or bare carbon chains.", "crowding": "A fragment's binding weakens as in DFT's layers of it, or of one with the same two or more atoms other than H, and steeply beyond the densest, which a small cell can make too sharp for a large ligand. Any other, and NH3, is raised by the layer's spreading pressure times its van der Waals footprint, and if it's volatile by at most its binding. Any attraction in DFT's layers is left out, unless single atoms gather into islands. A gas with a calculated vapour pressure counts as volatile above 1e-4 Pa, a sharp switch that can itself start or stop the growth. Only this cycle's own layers lend their curves, so another cycle on this face may crowd the same fragment differently. A molecule that may lie on top of the layer takes almost no room, so one that evaporates slowly can pile up past a layer. A metal complex's saddle is raised as its reactants are, and any other by the mean of its two sides. There are no hydrogen bonds between unlike species, so NH3 and H2O are hindered too much. In 5678 of our rev-vdW-DF2 calculations of a fragment or a saddle in a layer of another, made after this rule was chosen, the mean rise was 0.52 eV, and 0.80 eV by this rule, whose mean error was 0.50 eV (77% of the rises' mean size). 40% of those layers were of O, CO, Cl or F, and 75% on pure metals. A full layer can jam, since a step's products need their whole size in it, which can give a false lack of growth. Growth can be very sensitive to those sizes: making one residue 7% smaller cut one cycle's a hundredfold, and giving fragments that differ only in H their own sizes, in place of one, moved some onsets by over 200 K, in several functionals alike. The model also assumes that H crowds only H, that bare metal atoms crowd only each other, that a co-reactant's own O, N, halogen, Si, B, Al or Zn species crowd only each other (but for O beside a halide or oxide precursor), and that all the rest crowd each other. In DFT's layers those groups do crowd each other. The assumption stands in for a real layer's defects and for reactions on top of it, so the groups' amounts can add up to more than a real face holds. One further run has a single group. Where a layer was calculated in two cells, and its lone fragment binds more strongly in the wider one than in the narrower, that gain is left out, as is any smaller repulsion."}, "checks_against_measurements": ["This model missed our pass mark against published processes (70% of each outcome right, and temperatures within 50 K, better than guessing their median and 75% in order). So did an earlier version, whose cases guided its changes. It ran at its own doses, on flat faces, and is fitted to no case, but wasn't built blind to any. Growth counted, self-limited or not, at any temperature that the paper tried, unless one foreign solid stayed favoured. The figures are rev-vdW-DF2's. Its new cases are too few for a pass. Of 6 processes that grew the metal, it grew it in 3, but all of those are just old cases with one more dose. In 6 that grew an oxide or a nitride, it grew no metal, but nothing else either. For 7 precursors, its temperatures of decomposition were a mean 219 K from the published ones (42% of the absolute temperature; +162 K with its sign), or 120 K (23%; +40 K) if their carbon can become graphite, against 85 K for guessing their median. Many of the published ones are only upper bounds, and one is disputed. On the old cases, which are no test of the changes, it grew the metal in 19 of the 24 that did (RPBE in 4, and rev-vdW-DF2 in 2 if every adsorbate crowds every other), and wrongly in 3 of the 11 that didn't. It was off by 78 K (16%; +58 K) in 18 lowest reported temperatures of growth, against 47 K for guessing, and by 267 K (50%; +255 K) in 8 of decomposition, or 126 K (24%; +37 K) with graphite, against 86 K. Temperatures outside 50 to 650 °C count as those ends, and without graphite 9 of the 15 precursors didn't decompose below 650 °C. Most of the processes that grew the metal burn the ligands of Ru, Rh or Ir, and none confirms the model's growth from a chloride, or of a silicide or an aluminide.", "The model also missed our pass mark on published processes for Co, Cu, Ni, Pt, W and four nitrides, with no silicide or aluminide among them. They were listed beforehand, but the model was then changed after runs on closely related cycles, and a few weren't calculated. In rev-vdW-DF2 it grew the metal in 13 of 15 that did (7 if every adsorbate crowds every other, and 4 in RPBE), though two of those were only a Cu precursor's own decomposition. The count stayed at 13 until more of nitrogen's steps were added, which made it 14, but that came after these results had been seen, so the gain is no test. It grew the metal in just 2 of 12 more that had been set aside as poorer tests. It grew a conducting nitride in 2 of 10 that did, and only from 450 °C. Of 28 that gave an oxide, another nitride or nothing, it wrongly grew the conductor in 11 (4 with that crowding), and nothing in 14. With O₂ or O₃ as the only co-reactant, all 12 processes of Co, Cu, Ni and W really gave oxides, but it gave the metal in 7. It was off by a mean 122 K (23% of the absolute temperature; +89 K with its sign) in 11 lowest reported temperatures of growth, most of all on the nitrides, against 79 K for guessing their median. In 11 temperatures of decomposition, many only bounds and none on Cu or Ni, it was off by 264 K (51%; +264 K), or 135 K (26%; +84 K) with graphite, against 66 K. Those figures count as 650 °C the 2 that didn't grow below that, and the 7 that didn't decompose (1 with graphite).", "Against the tabulated enthalpies of 26 whole reactions of 12 precursors (halides, carbonyls and RuO₄), for each molecule of precursor, the mean absolute error was 1.57 eV (47% of the mean size) in rev-vdW-DF2, 1.59 (47%) in r²SCAN+rVV10, 1.94 (57%) in optB88-vdW and 1.76 (52%) in RPBE. Every one was too far uphill in every method, so the methods' spread doesn't show this error. VASP repeated three of them in all but RPBE, and was a further 0.05 to 0.36 eV uphill (2% to 13% of the error). In rev-vdW-DF2, 93 differences between them of over 0.3 eV (5.1 on average) were 15% off, and 95% had the right sign. So rev-vdW-DF2 missed our pass mark (0.5 eV and 15%). For 3 that burn two precursors' ligands, the mean absolute error was 5.53 eV (8.9% of the mean size) in rev-vdW-DF2, 4.46 (7.1%) in r²SCAN+rVV10, 5.67 (9.1%) in optB88-vdW and 4.88 (7.8%) in RPBE. So rev-vdW-DF2 missed our pass mark (the same).", "Against 15 barriers of small molecules on Ru, Rh, Ir and NiAl, derived from measurements (three are those of functionals that match molecular beams, one of them RPBE), the mean absolute error was 0.41 eV (46% of the mean size) in rev-vdW-DF2, 0.50 (55%) in r²SCAN+rVV10, 0.35 (39%) in optB88-vdW and 0.16 (18%) in RPBE. On average rev-vdW-DF2 put the 7 from the gas 0.56 eV (77%) too low, the 5 splittings on the surface 0.29 eV (31%) too low and the 3 recombinations 0.28 eV (22%) too high. In rev-vdW-DF2, 29 differences between them of over 0.2 eV (0.87 on average) were 58% off, and 86% had the right sign. So rev-vdW-DF2 missed our pass mark (0.2 eV and 25%, with differences under 50% off and 85% right in sign). RPBE met it. Trends between faces are barely tested. No measured case had a halogen, a precursor or a large ligand, or was on Mo or a silicide.", "Against 9 binding energies of H, O and small molecules on Ru, Rh and Ir, derived from measurements, the mean absolute error was 0.33 eV (29% of the mean size) in rev-vdW-DF2, 0.49 (43%) in r²SCAN+rVV10, 0.33 (29%) in optB88-vdW and 0.29 (25%) in RPBE. In rev-vdW-DF2, all of them were too strong. RPBE's error is mostly that of NH₃ and two alkanes, which it binds too weakly or not at all. In rev-vdW-DF2, 7 differences between them of over 0.2 eV (0.61 on average) were 25% off, and 100% had the right sign. So rev-vdW-DF2 missed our pass mark (0.2 eV and 25%, with differences under 50% off and 85% right in sign). Trends between faces are barely tested. No measured case had a halogen, a precursor or a large ligand, or was on Mo or a compound."], "this_network": {"fragments": 67, "steps": {"with a saddle": 98, "with no saddle on their lowest proposed path": 3}, "layers": 15}, "how_steps_are_given": "Each functional's list is the reaction energy and the barrier (electronic, in eV), and log10 of the rate constant per second at 200, 300 and 400 °C. All are for the bare face, and count from reactants that lie apart, so crowding changes them. A rate is the constant times each reactant's coverage, and a landing's is for one site at its dose's pressure. The bonds and the prefactor are rev-vdW-DF2's, and the prefactor goes with the electronic barrier at 300 °C. The lists of fastest steps rank only scissions, chosen transfers and desorption, and not additions or most other reverse steps, which may be faster.", "cycle": {"simulation": "rev-vdW-DF2's at 400 °C", "outcome": "no growth of TiSi2, with solid SiC favoured", "route": "A closed route for one unit of film, which doesn't run at any useful rate. It's pieced together from the commonest steps in any of that simulation's cycles, with a preference for taking up a co-reactant and for ordinary by-products.", "net": {"reaction": "Ti(CH3CH(CH3)O)4(g) + 2 SiH4(g) → TiSi2(s) + 4 CH3C(CH3)O(g) + 6 H2(g)", "electronic energy, and free energy at 200, 300 and 400 °C with each gas at 1 bar, in eV": {"rev-vdW-DF2": [5.15, -0.34, -1.31, -2.3], "r²SCAN+rVV10": [5.82, 0.33, -0.65, -1.63], "optB88-vdW": [5.75, 0.27, -0.71, -1.69], "RPBE": [4.39, -1.1, -2.07, -3.05]}, "agreement": "The functionals agree on the sign at 300 °C, where they differ by up to 1.42 eV, or 120% of its mean size.", "by_other_methods": {"about": "Enthalpy at 298 K, partly from measurement. The gases and the solid's free atoms are in each method, in Gaussians, with rev-vdW-DF2's vibrations. The atoms condense by their elements' measured enthalpies of sublimation (CRC Handbook, 2000), and a compound forms from its elements in rev-vdW-DF2. It has no spin–orbit coupling, whose lowering of a heavy atom would put deposition further downhill. No rate or simulation uses it. Against the tabulated enthalpies of 12 reductions of gaseous halides and oxides by H₂, the mean absolute error was 0.46 eV (20% of the mean size) in ωB97M-V, 0.55 (23%) in ωB97M(2) and 0.35 (15%) in CCSD(T). So ωB97M-V missed our pass mark (0.5 eV and 15%). On the 26 reactions by which the slabs' methods were checked, the mean absolute error was 0.72 eV (21% of the mean size) in ωB97M-V, 0.85 (25%) in ωB97M(2) and 0.32 (9.4%) in CCSD(T). On the 3 that burn ligands, the mean absolute error was 1.68 eV (2.7% of the mean size) in ωB97M-V, 1.68 (2.7%) in ωB97M(2) and 0.32 (2.1%) in CCSD(T) (on the 1 that gave a value). No scored case had Rh or Ir.", "enthalpy_at_25_°C_eV": {"ωB97M-V": 4.02, "ωB97M(2)": 4.38}}}, "doses": [{"dose": "Ti(CH3CH(CH3)O)4", "sum": "Ti(CH3CH(CH3)O)4(g) + 2 Si* → TiSi2(s) + 4 CH3C(CH3)O(g) + 2 H2(g)", "steps": [{"step": "Ti(CH3CH(CH3)O)4(g) → Ti(CH3CH(CH3)O)4*", "rev-vdW-DF2": [-3.74, 0.0, 3.7, 3.6, 3.6], "r²SCAN+rVV10": [-4.0, 0.0, 3.7, 3.6, 3.6], "optB88-vdW": [-4.01, 0.0, 3.7, 3.6, 3.6], "RPBE": [-1.05, 0.0, 3.7, 3.6, 2.7]}, {"step": "Ti(CH3CH(CH3)O)4* → Ti(CH3CH(CH3)O)3* + CH3CH(CH3)O*", "rev-vdW-DF2": [-1.42, 0.15, 11.1, 11.4, 11.6], "r²SCAN+rVV10": [-1.41, 0.21, 10.5, 10.9, 11.2], "optB88-vdW": [-1.36, 0.17, 11.0, 11.3, 11.5], "RPBE": [-1.82, 0.02, 12.5, 12.5, 12.6], "bonds_at_the_saddle": "Ti–O 2.78 Å", "log10_prefactor": 12.8}, {"step": "Ti(CH3CH(CH3)O)3* → Ti(CH3CH(CH3)O)2* + CH3CH(CH3)O*", "rev-vdW-DF2": [0.25, 1.35, -1.8, 0.7, 2.5], "r²SCAN+rVV10": [0.28, 1.45, -2.8, -0.1, 1.8], "optB88-vdW": [0.28, 1.35, -1.8, 0.7, 2.5], "RPBE": [0.24, 1.44, -2.7, -0.1, 1.8], "bonds_at_the_saddle": "Ti–O 2.70 Å", "log10_prefactor": 12.6}, {"step": "Ti(CH3CH(CH3)O)2* → Ti(CH3CH(CH3)O)(CH3C(CH3)O)* + H*", "rev-vdW-DF2": [0.41, 0.91, 4.2, 5.6, 6.6], "r²SCAN+rVV10": [0.45, 0.96, 3.7, 5.2, 6.3], "optB88-vdW": [0.43, 0.99, 3.4, 4.9, 6.0], "RPBE": [0.55, 1.11, 2.1, 3.9, 5.2], "bonds_at_the_saddle": "C–H 1.65 Å", "log10_prefactor": 13.6}, {"step": "Ti(CH3CH(CH3)O)(CH3C(CH3)O)* → Ti(CH3CH(CH3)O)* + CH3C(CH3)O*", "rev-vdW-DF2": [1.02, 1.92, -6.4, -2.8, -0.3], "r²SCAN+rVV10": [1.15, 2.02, -7.6, -3.8, -1.1], "optB88-vdW": [1.05, 1.87, -5.9, -2.4, 0.0], "RPBE": [1.08, 1.78, -5.0, -1.6, 0.7], "bonds_at_the_saddle": "Ti–O 3.25 Å", "log10_prefactor": 14.0}, {"step": "Ti(CH3CH(CH3)O)* → Ti* + CH3CH(CH3)O*", "rev-vdW-DF2": [0.6, 0.69, 5.5, 6.8, 7.8], "r²SCAN+rVV10": [0.67, 0.76, 4.9, 6.3, 7.3], "optB88-vdW": [0.58, 0.67, 5.8, 7.1, 7.9], "RPBE": [0.51, 0.57, 6.8, 7.9, 8.6], "bonds_at_the_saddle": "Ti–O 3.16 Å", "log10_prefactor": 12.9}, {"step": "CH3CH(CH3)O* → CH3C(CH3)O* + H*", "times": "3", "rev-vdW-DF2": [0.44, 1.1, 2.9, 4.7, 5.9], "r²SCAN+rVV10": [0.49, 1.12, 2.7, 4.5, 5.8], "optB88-vdW": [0.48, 1.14, 2.5, 4.3, 5.6], "RPBE": [0.81, 1.25, 1.3, 3.4, 4.8], "bonds_at_the_saddle": "C–H 1.90 Å", "log10_prefactor": 14.3}, {"step": "CH3C(CH3)O* → CH3C(CH3)O(g)", "times": "4", "rev-vdW-DF2": [2.02, 2.02, -2.3, 1.3, 3.8], "r²SCAN+rVV10": [2.11, 2.11, -3.2, 0.6, 3.2], "optB88-vdW": [2.1, 2.1, -3.1, 0.6, 3.2], "RPBE": [0.98, 0.98, 8.8, 10.5, 11.6], "log10_prefactor": 19.1}, {"step": "2 H* → H2*", "times": "2", "rev-vdW-DF2": [0.09, 0.53, 7.7, 8.7, 9.4], "r²SCAN+rVV10": [0.08, 0.51, 8.0, 8.9, 9.5], "optB88-vdW": [0.07, 0.58, 7.2, 8.2, 9.0], "RPBE": [0.02, 0.5, 8.0, 8.9, 9.6], "bonds_at_the_saddle": "H–H 1.12 Å", "log10_prefactor": 13.3}, {"step": "H2* → H2(g)", "times": "2", "rev-vdW-DF2": [0.39, 0.39, 10.4, 10.9, 11.3], "r²SCAN+rVV10": [0.43, 0.43, 9.9, 10.5, 11.0], "optB88-vdW": [0.38, 0.38, 10.4, 11.0, 11.3], "RPBE": [0.17, 0.17, 12.7, 12.8, 12.9], "log10_prefactor": 14.3}, {"step": "Ti* → Ti(s)", "reaction_energy_eV": {"rev-vdW-DF2": -0.28, "r²SCAN+rVV10": -0.21, "optB88-vdW": -0.27, "RPBE": -0.27}}, {"step": "1/2 Ti(s) + Si* → 1/2 TiSi2(s)", "times": "2", "reaction_energy_eV": {"rev-vdW-DF2": -0.21, "r²SCAN+rVV10": -0.22, "optB88-vdW": -0.13, "RPBE": -0.18}}]}, {"dose": "SiH4", "sum": "2 SiH4(g) → 4 H2(g) + 2 Si*", "steps": [{"step": "SiH4(g) → SiH4*", "times": "2", "rev-vdW-DF2": [-1.11, 0.0, 5.2, 5.1, 5.1], "r²SCAN+rVV10": [-1.18, 0.0, 5.2, 5.1, 5.1], "optB88-vdW": [-1.02, 0.0, 5.2, 5.1, 5.1], "RPBE": [-0.44, 0.0, 5.2, 5.1, 5.1]}, {"step": "SiH4* → SiH3* + H*", "times": "2", "rev-vdW-DF2": [-0.57, 0.07, 12.8, 12.9, 13.0], "r²SCAN+rVV10": [-0.65, 0.09, 12.7, 12.8, 12.9], "optB88-vdW": [-0.52, 0.09, 12.6, 12.7, 12.8], "RPBE": [-0.57, 0.06, 12.9, 13.0, 13.0], "bonds_at_the_saddle": "Si–H 2.00 Å", "log10_prefactor": 13.5}, {"step": "SiH3* → SiH2* + H*", "times": "2", "rev-vdW-DF2": [-0.07, 0.37, 9.9, 10.6, 11.0], "r²SCAN+rVV10": [-0.07, 0.4, 9.7, 10.3, 10.8], "optB88-vdW": [-0.06, 0.36, 10.0, 10.7, 11.1], "RPBE": [-0.03, 0.41, 9.5, 10.2, 10.7], "bonds_at_the_saddle": "Si–H 2.75 Å", "log10_prefactor": 13.8}, {"step": "SiH2* → SiH* + H*", "times": "2", "rev-vdW-DF2": [0.02, 0.31, 10.5, 11.0, 11.4], "r²SCAN+rVV10": [0.13, 0.35, 10.1, 10.7, 11.1], "optB88-vdW": [0.03, 0.34, 10.2, 10.7, 11.2], "RPBE": [0.09, 0.32, 10.4, 10.9, 11.3], "bonds_at_the_saddle": "Si–H 2.15 Å", "log10_prefactor": 13.7}, {"step": "SiH* → Si* + H*", "times": "2", "rev-vdW-DF2": [-0.06, 0.19, 11.5, 11.9, 12.1], "r²SCAN+rVV10": [-0.04, 0.22, 11.2, 11.6, 11.8], "optB88-vdW": [-0.04, 0.22, 11.2, 11.6, 11.8], "RPBE": [-0.04, 0.19, 11.6, 11.9, 12.1], "bonds_at_the_saddle": "Si–H 1.98 Å", "log10_prefactor": 13.5}, {"step": "2 H* → H2*", "times": "4", "values": "as above"}, {"step": "H2* → H2(g)", "times": "4", "values": "as above"}]}]}, "competing_reactions": {"fastest_steps_of_each_reactant_and_ligand": {"Ti(CH3CH(CH3)O)4*": [{"step": "Ti(CH3CH(CH3)O)4* → Ti(CH3CH(CH3)O)3* + CH3CH(CH3)O*", "values": "as above"}, {"step": "Ti(CH3CH(CH3)O)4* → Ti(CH3CH(CH3)O)3(CH3C(CH3)O)* + H*", "rev-vdW-DF2": [0.19, 1.24, 1.1, 3.1, 4.6], "r²SCAN+rVV10": [0.24, 1.29, 0.6, 2.8, 4.2], "optB88-vdW": [0.26, 1.32, 0.3, 2.5, 4.0], "RPBE": [0.86, 1.54, -2.1, 0.5, 2.3], "bonds_at_the_saddle": "C–H 1.80 Å", "log10_prefactor": 14.1}, {"step": "Ti(CH3CH(CH3)O)4* → Ti(CH3CH(CH2)O)(CH3CH(CH3)O)3* + H*", "rev-vdW-DF2": [0.16, 1.36, -0.8, 1.5, 3.1], "r²SCAN+rVV10": [0.14, 1.42, -1.4, 1.0, 2.6], "optB88-vdW": [0.27, 1.48, -2.0, 0.4, 2.2], "RPBE": [0.59, 1.8, -5.5, -2.4, -0.2], "bonds_at_the_saddle": "C–H 1.66 Å", "log10_prefactor": 13.4}, {"step": "Ti(CH3CH(CH3)O)4* → Ti(CH3CH(CH3)O)4(g)", "rev-vdW-DF2": [3.74, 3.74, -17.5, -10.8, -6.0], "r²SCAN+rVV10": [4.0, 4.0, -20.4, -13.1, -8.0], "optB88-vdW": [4.01, 4.01, -20.4, -13.1, -8.0], "RPBE": [1.05, 1.05, 11.0, 12.8, 13.1], "log10_prefactor": 22.1}], "SiH4*": [{"step": "SiH4* → SiH3* + H*", "values": "as above"}, {"step": "SiH4* → SiH4(g)", "rev-vdW-DF2": [1.11, 1.11, 4.5, 6.4, 7.8], "r²SCAN+rVV10": [1.18, 1.18, 3.7, 5.8, 7.2], "optB88-vdW": [1.02, 1.02, 5.5, 7.2, 8.5], "RPBE": [0.44, 0.44, 11.6, 12.3, 12.8], "log10_prefactor": 16.2}], "CH3CH(CH3)O*": [{"step": "CH3CH(CH3)O* → CH3CHCH3* + O*", "rev-vdW-DF2": [-0.91, 1.04, 3.0, 4.7, 6.0], "r²SCAN+rVV10": [-1.08, 0.93, 4.1, 5.6, 6.7], "optB88-vdW": [-0.9, 1.03, 3.0, 4.8, 6.0], "RPBE": [-0.53, 1.34, -0.2, 2.1, 3.7], "bonds_at_the_saddle": "C–O 2.18 Å", "log10_prefactor": 13.9}, {"step": "CH3CH(CH3)O* → CH3C(CH3)O* + H*", "values": "as above"}, {"step": "CH3CH(CH3)O* → CH3CH(CH2)O* + H*", "rev-vdW-DF2": [0.16, 1.33, -0.4, 1.7, 3.2], "r²SCAN+rVV10": [0.14, 1.4, -1.2, 1.1, 2.7], "optB88-vdW": [0.26, 1.37, -0.8, 1.4, 2.9], "RPBE": [0.55, 1.69, -4.2, -1.4, 0.5], "bonds_at_the_saddle": "C–H 1.72 Å", "log10_prefactor": 13.4}]}, "the_precursor_alone": {"about": "One dose and purge of the precursor on the clean face at 400 °C, in rev-vdW-DF2's simulation.", "gases_given_off_less_taken_up_per_nm2": {"H2(g)": 16, "CH3C(CH3)O(g)": 4.0, "Ti(CH3CH(CH3)O)4(g)": -2.1, "CH3CHCH2(g)": 0.49, "C2H2(g)": 0.045}, "left_on_each_nm2": {"C2*": 5.7, "O*": 4.3, "Si*": 2.9}, "one_of_its_routes": "TiSi2(s) + Ti(CH3CH(CH3)O)4(g) → 2 TiSi(s) + 2 CH3C(CH3)O(g) + 8 H2(g) + 3 C2* + 2 O*", "steps": [{"step": "Ti(CH3CH(CH3)O)4(g) → Ti(CH3CH(CH3)O)4*", "values": "as above"}, {"step": "Ti(CH3CH(CH3)O)4* → Ti(CH3CH(CH3)O)3* + CH3CH(CH3)O*", "values": "as above"}, {"step": "Ti(CH3CH(CH3)O)3* → Ti(CH3CH(CH3)O)2* + CH3CH(CH3)O*", "values": "as above"}, {"step": "Ti(CH3CH(CH3)O)2* → Ti(CH3CH(CH2)O)(CH3CH(CH3)O)* + H*", "rev-vdW-DF2": [0.29, 0.83, 4.9, 6.1, 7.0], "r²SCAN+rVV10": [0.32, 0.86, 4.5, 5.9, 6.8], "optB88-vdW": [0.33, 0.9, 4.1, 5.5, 6.5], "RPBE": [0.54, 0.93, 3.8, 5.3, 6.3], "bonds_at_the_saddle": "C–H 1.63 Å", "log10_prefactor": 13.4}, {"step": "Ti(CH3CH(CH2)O)(CH3CH(CH3)O)* → Ti(CH3CH(CH3)O)* + CH3CH(CH2)O*", "rev-vdW-DF2": [0.86, 1.61, -4.2, -1.2, 0.9], "r²SCAN+rVV10": [0.93, 1.76, -5.8, -2.5, -0.2], "optB88-vdW": [0.93, 1.58, -3.9, -1.0, 1.1], "RPBE": [0.84, 1.64, -4.6, -1.5, 0.6], "bonds_at_the_saddle": "Ti–O 3.86 Å", "log10_prefactor": 12.9}, {"step": "Ti(CH3CH(CH3)O)* → Ti(CH3CH(CH2)O)* + H*", "rev-vdW-DF2": [0.36, 0.6, 7.5, 8.4, 9.0], "r²SCAN+rVV10": [0.29, 0.62, 7.3, 8.2, 8.9], "optB88-vdW": [0.35, 0.64, 7.1, 8.0, 8.7], "RPBE": [0.39, 0.68, 6.6, 7.6, 8.3], "bonds_at_the_saddle": "C–H 1.49 Å", "log10_prefactor": 13.6}, {"step": "Ti(CH3CH(CH2)O)* → Ti* + CH3CH(CH2)O*", "rev-vdW-DF2": [0.4, 0.87, 2.7, 4.3, 5.5], "r²SCAN+rVV10": [0.52, 1.06, 0.7, 2.7, 4.1], "optB88-vdW": [0.49, 0.89, 2.5, 4.2, 5.4], "RPBE": [0.67, 0.99, 1.5, 3.3, 4.6], "bonds_at_the_saddle": "Ti–O 3.06 Å", "log10_prefactor": 12.0}, {"step": "CH3CH(CH2)O* → CH3CH(CH)O* + H*", "times": "2", "rev-vdW-DF2": [0.4, 0.92, 4.6, 6.1, 7.1], "r²SCAN+rVV10": [0.45, 0.99, 3.8, 5.4, 6.6], "optB88-vdW": [0.4, 0.96, 4.2, 5.7, 6.8], "RPBE": [0.51, 1.04, 3.3, 5.0, 6.2], "bonds_at_the_saddle": "C–H 1.76 Å", "log10_prefactor": 14.1}, {"step": "CH3CH(CH3)O* → CH3C(CH3)O* + H*", "times": "2", "values": "as above"}, {"step": "CH3CH(CH)O* → CH3CHCH* + O*", "times": "2", "rev-vdW-DF2": [-1.42, 0.68, 6.3, 7.6, 8.4], "r²SCAN+rVV10": [-1.52, 0.78, 5.2, 6.6, 7.7], "optB88-vdW": [-1.42, 0.64, 6.8, 7.9, 8.8], "RPBE": [-1.13, 0.69, 6.2, 7.4, 8.3], "bonds_at_the_saddle": "C–O 2.07 Å", "log10_prefactor": 13.5}, {"step": "CH3C(CH3)O* → CH3C(CH3)O(g)", "times": "2", "values": "as above"}, {"step": "CH3CHCH* → CH2CHCH* + H*", "times": "2", "rev-vdW-DF2": [0.1, 0.32, 10.4, 10.9, 11.2], "r²SCAN+rVV10": [0.14, 0.33, 10.3, 10.8, 11.1], "optB88-vdW": [0.08, 0.34, 10.2, 10.7, 11.0], "RPBE": [0.13, 0.37, 10.0, 10.5, 10.9], "bonds_at_the_saddle": "C–H 1.67 Å", "log10_prefactor": 13.7}, {"step": "CH2CHCH* → CHCHCH* + H*", "times": "2", "rev-vdW-DF2": [0.11, 0.68, 6.5, 7.5, 8.3], "r²SCAN+rVV10": [0.13, 0.68, 6.4, 7.5, 8.2], "optB88-vdW": [0.14, 0.75, 5.7, 6.9, 7.7], "RPBE": [0.28, 0.84, 4.7, 6.1, 7.0], "bonds_at_the_saddle": "C–H 1.44 Å", "log10_prefactor": 13.5}, {"step": "CHCHCH* → C2H2* + CH*", "times": "2", "rev-vdW-DF2": [0.02, 1.26, 0.6, 2.9, 4.5], "r²SCAN+rVV10": [-0.16, 1.32, 0.0, 2.3, 4.0], "optB88-vdW": [-0.07, 1.28, 0.5, 2.7, 4.3], "RPBE": [-0.02, 1.25, 0.8, 3.0, 4.5], "bonds_at_the_saddle": "C–C 1.92 Å", "log10_prefactor": 13.9}, {"step": "2 CH* → C2H2*", "rev-vdW-DF2": [0.04, 1.18, 0.7, 2.9, 4.4], "r²SCAN+rVV10": [0.25, 1.38, -1.4, 1.1, 2.9], "optB88-vdW": [0.15, 1.29, -0.4, 2.0, 3.6], "RPBE": [-0.13, 1.12, 1.4, 3.4, 4.9], "bonds_at_the_saddle": "C–C 2.20 Å", "log10_prefactor": 13.3}, {"step": "C2H2* → CHC* + H*", "times": "3", "rev-vdW-DF2": [0.58, 1.34, 1.3, 3.4, 5.0], "r²SCAN+rVV10": [0.66, 1.48, -0.3, 2.1, 3.9], "optB88-vdW": [0.64, 1.41, 0.5, 2.8, 4.5], "RPBE": [0.77, 1.52, -0.7, 1.8, 3.6], "bonds_at_the_saddle": "C–H 1.78 Å", "log10_prefactor": 15.2}, {"step": "CHC* → C2* + H*", "times": "3", "rev-vdW-DF2": [0.15, 0.93, 4.2, 5.8, 6.9], "r²SCAN+rVV10": [0.16, 0.99, 3.6, 5.3, 6.5], "optB88-vdW": [0.17, 0.98, 3.7, 5.3, 6.5], "RPBE": [0.21, 1.0, 3.5, 5.2, 6.4], "bonds_at_the_saddle": "C–H 1.62 Å", "log10_prefactor": 14.0}, {"step": "2 H* → H2*", "times": "8", "values": "as above"}, {"step": "H2* → H2(g)", "times": "8", "values": "as above"}, {"step": "Ti* → Ti(s)", "values": "as above"}, {"step": "TiSi2(s) → TiSi(s) + Si*", "times": "2", "reaction_energy_eV": {"rev-vdW-DF2": -0.51, "r²SCAN+rVV10": -0.6, "optB88-vdW": -0.61, "RPBE": -0.53}}, {"step": "1/2 Ti(s) + Si* → 1/2 TiSi2(s)", "times": "2", "values": "as above"}]}, "by_thermodynamics": {"about": "Each reactant's most favourable overall reaction by itself or with the film, whatever its rate, among the calculated solids and this network's gases, by rev-vdW-DF2's free energy at 300 °C.", "Ti(CH3CH(CH3)O)4": {"reaction": "13/3 TiSi2(s) + Ti(CH3CH(CH3)O)4(g) → 2 SiO2(s) + 20/3 SiC(s) + 16/3 TiC(s) + 14 H2(g)", "electronic energy, and free energy at 200, 300 and 400 °C with each gas at 1 bar, in eV": {"rev-vdW-DF2": [-6.44, -15.76, -17.06, -18.38], "r²SCAN+rVV10": [-7.43, -16.75, -18.05, -19.36], "optB88-vdW": [-8.14, -17.47, -18.76, -20.08], "RPBE": [-1.7, -11.02, -12.32, -13.64]}, "agreement": "The functionals agree on the sign at 300 °C, where they differ by up to 6.44 eV, or 39% of its mean size."}, "SiH4": {"reaction": "SiH4(g) → Si(s) + 2 H2(g)", "electronic energy, and free energy at 200, 300 and 400 °C with each gas at 1 bar, in eV": {"rev-vdW-DF2": [-0.24, -0.74, -0.84, -0.94], "r²SCAN+rVV10": [-0.18, -0.69, -0.78, -0.88], "optB88-vdW": [-0.2, -0.7, -0.8, -0.9], "RPBE": [0.0, -0.51, -0.6, -0.7]}, "agreement": "The functionals agree on the sign at 300 °C, where they differ by up to 0.24 eV, or 32% of its mean size."}}, "decomposition_in_the_gas": {"method": "Single points in Gaussian bases in our DFT code, on PBE0-D3(BJ) structures, for the single steps that a search with the learned potential OrbMol-v2 found likeliest. Saddles have transition-state theory's rates, and bonds that break without one a ceiling, from rejoining at every collision. The rates are for 10 Pa of the vapour in 100 Pa of N2, and are forward ones alone, so less is lost where the products rejoin. Surfaces, chains and routes of several steps aren't counted, and can be far faster. Against 5 measured rates of silanes' and aluminium alkyls' eliminations at high pressure, the rates were off by a mean factor of 18.1 in ωB97M-V, 19.8 in PBE0-D3(BJ) and 86.0 in r²SCAN-D4. As free-energy barriers, in ωB97M-V, 8 differences between them of over 0.2 eV (0.68 on average) were 29% off, and 100% had the right sign. So ωB97M-V missed our pass mark (tenfold, with differences under 50% off and 85% right in sign). No transition metal's rate was checked, nor the slowing at low pressure. These rates aren't in the simulation.", "Ti(CH3CH(CH3)O)4": {"fastest_at_400_°C": "Ti(CH3CH(CH3)O)4 → TiH(CH3CH(CH3)O)3 + CH3C(CH3)O", "log10 of the calculated channels' forward rate per second at 200, 300 and 400 °C": {"ωB97M-V": [-7.2, -3.5, -0.9], "PBE0-D3(BJ)": [-8.4, -4.5, -1.8], "r²SCAN-D4": [-7.6, -3.8, -1.2], "ωB97M(2)": [-7.8, -4.0, -1.3]}}, "SiH4": {"fastest_at_400_°C": "SiH4 → SiH2 + H2", "doubts": ["This molecule is one of the check's. At 837 °C and high pressure, ωB97M-V's rate for single molecules is 7.4 times too slow."], "log10 of the calculated channels' forward rate per second at 200, 300 and 400 °C": {"ωB97M-V": [-13.9, -9.4, -6.3], "PBE0-D3(BJ)": [-14.8, -10.2, -6.9], "r²SCAN-D4": [-15.2, -10.5, -7.2], "ωB97M(2)": [-14.9, -10.2, -7.0], "CCSD(T)": [-14.4, -9.8, -6.7]}}}}, "simulated_growth": {"about": "Simulated every 25 °C. Growth is the metal's atoms a nm² in the last cycle, and counts from 0.15. It's unlimited, as in chemical vapour deposition, if it's over 30 or if a dose of the precursor by itself still deposits over a quarter as much after 200 to 1,900 s of it, on the shared steps, which lack any traps or routes that this cycle's add. That deposit may then still be changing, by tenfold or more. What one reactant deposits otherwise is named at about that share, and etching is a net loss of the metal. Such rates assume an endless supply of gas. Self-limited growth needn't be saturated, since the cycle may clear the residues that stop a reactant by itself. A window is where growth is self-limited, the metal's share of the deposit is within 9 at.% of the film's, the precursor doesn't go on depositing with its residues, and no foreign solid is named. One is named only if it's favoured at the end of every dose (in unlimited growth, of the precursor's), among the elements and the incomplete set of compounds, nearly all binary, that were calculated. The face also has to hold over one atom a nm² of each of its foreign elements, even if only in whole ligands, so a solid may be favoured within a window too. Of several, the one that gains most for each of its atoms is named, though another may be more stable. All four functionals put every checked deposition from a halide, a carbonyl or RuO4 too far uphill, by about half of its enthalpy's mean size, so a lack of growth, or etching, may be false even where they agree.", "doubt": "Any metal from the precursor by itself grows at this compound face's rates, though it would soon cover the face, so such growth may be false. The precursor's carbon has no sink in the model's main runs, so any that stays shuts the face, and limits the growth by assumption. A lack of deposition by the precursor alone, or a window's upper end, is therefore no sign that it's stable. In the other limit, if its carbon can also become graphite with no barrier, which may be too easy, the precursor alone first goes on depositing at 300 °C in rev-vdW-DF2. Only bare C atoms and chains become graphite, so any other fragments can jam the face, and delay that by over 100 K. Near or below the simulated amounts of Si*, DFT's layers rebuild the face or react, so their saturation is unsure, and a real face may go on reacting.", "rev-vdW-DF2": {"°C": [100, 150, 200, 250, 300, 350, 400], "Ti in a cycle": [0, 0, 0, 0, 0, 0, 0], "Si in a cycle": [0, 0, 0, 0.0076, 0, 0, 0], "Ti from the precursor alone, with no sink for its carbon": [0, 0, 0, 0.013, 0, 0, 0], "Ti from the precursor alone, if its residues can form solids, and its carbon graphite, with no barrier": [0, 0, 0, 0.02, 0.19, 0.025, 12], "still_changing_in_the_last_cycle": "250 and 475 to 550 °C", "C left in broken ligands by its first dose": [4.1, 4.2, 0.45, 4.7, 11, 11], "at_400_°C_where_the_cycles_give_no_growth": {"left_on_each_nm2": {"Si*": 16, "C2*": 6.0, "O*": 4.4}, "most_limiting_step": "C* + O* → CO*, in the dose and purge of SiH4. Its barrier on the bare face is 2.01 eV. Made ten times faster both ways, it raises the growth a few cycles later from 0.00056 to 0.0042, the most of 3 tried that pile up no residue. Over the last 20 of 200 more cycles the mean growth is 0.0039 with that haste, and 0.00054 without."}}, "r²SCAN+rVV10": {"°C": [100, 150, 200, 250, 300, 350, 400], "Ti in a cycle": [0, 0, 0, 0, 0, 0, 0], "Si in a cycle": [0, 0, 0, 0, 0, 0, 0], "Ti from the precursor alone, with no sink for its carbon": [0, 0, 0, 0, 0.016, 0, 0], "Ti from the precursor alone, if its residues can form solids, and its carbon graphite, with no barrier": [0, 0, 0, 0, 0.026, 0.14, 0.03], "still_changing_in_the_last_cycle": "300 and 575 to 600 °C", "C left in broken ligands by its first dose": [4.2, 4.1, 3.5, 1.5, 5.8, 7.4, 11], "at_400_°C_where_the_cycles_give_no_growth": {"left_on_each_nm2": {"Si*": 16, "C2*": 5.8, "O*": 4.7}, "most_limiting_step": "C* + O* → CO*, in the dose and purge of SiH4. Its barrier on the bare face is 2.32 eV. Made ten times faster both ways, it raises the growth a few cycles later from 3.6e-06 to 1.3e-05, the most of 4 tried that pile up no residue. Over the last 20 of 200 more cycles the mean growth is 3e-05 with that haste, and 3.2e-06 without."}}, "optB88-vdW": {"°C": [100, 150, 200, 250, 300, 350, 400], "Ti in a cycle": [0, 0, 0, 0, 0, 0, 0], "Si in a cycle": [0, 0, 0, 0, 0, 0, 0], "Ti from the precursor alone, with no sink for its carbon": [0, 0, 0, 0.02, 0, 0, 0], "Ti from the precursor alone, if its residues can form solids, and its carbon graphite, with no barrier": [0, 0, 0, 0.035, 0.65, 3.4, 21], "still_changing_in_the_last_cycle": "225 to 250 and 475 to 500 °C", "C left in broken ligands by its first dose": [4.2, 4.2, 0.44, 4.6, 9.1, 11, 12], "at_400_°C_where_the_cycles_give_no_growth": {"left_on_each_nm2": {"Si*": 15, "C2*": 5.8, "O*": 4.7}, "most_limiting_step": "C* + O* → CO*, in the dose and purge of SiH4. Its barrier on the bare face is 2.08 eV. Made ten times faster both ways, it raises the growth a few cycles later from 0.0012 to 0.012, the most of 29 tried that pile up no residue. Over the last 20 of 200 more cycles the mean growth is 0.0081 with that haste, and 0.0012 without."}}, "RPBE": {"°C": [100, 150, 200, 250, 300, 350, 400], "Ti in a cycle": [0, 0, 0.051, 0.12, 0, 0, 0], "Si in a cycle": [0, 0, 0.1, 0.25, 0, 0, 0], "Ti from the precursor alone, with no sink for its carbon": [0, 0, 0.017, 0, 0, 0, 0], "the same if its residues can form solids": [0, 0, 0.017, 0.0052, 0.45, 3.7], "Ti from the precursor alone, if its residues can form solids, and its carbon graphite, with no barrier": [0, 0, 0.017, 0.46, 2.9, 13, 45], "still_changing_in_the_last_cycle": "225 to 275 and 500 to 550 °C", "earlier_cycles_that_did_grow_where_the_last_doesn't,_if_ten_or_more": {"250 °C": 92, "275 °C": 43, "300 °C": 25, "325 °C": 13}, "C left in broken ligands by its first dose": [0, 0, 0.019, 0.037, 0.13, 1.0, 1.6], "at_200_°C_where_the_cycles_give_no_growth": {"left_on_each_nm2": {"Si*": 14, "Ti(CH3CH(CH3)O)3*": 1.3, "O*": 0.094}, "most_limiting_step": "Ti(CH3CH(CH3)O)3* → Ti(CH3CH(CH3)O)2* + CH3CH(CH3)O*, in the dose and purge of SiH4. Its barrier on the bare face is 1.44 eV. Made ten times faster both ways, it raises the growth a few cycles later from 0.051 to 0.42, the most of 14 tried that pile up no residue. Over the last 20 of 200 more cycles the mean growth is 0.23 with that haste, and 0.047 without."}}, "rev-vdW-DF2, if every adsorbate crowds every other": {"50 to 75 °C": "no growth of TiSi2, with solid SiO2 favoured", "100 to 250 °C": "no growth of TiSi2, with solid SiC favoured", "275 to 600 °C": "no growth of TiSi2, with solid SiO2 favoured", "625 to 650 °C": "no growth of TiSi2"}}, "one_simulated_cycle": {"about": "Cycle 100 of rev-vdW-DF2's simulation at 400 °C, on each nm². Only the largest amounts are given.", "doses": [{"dose": "Ti(CH3CH(CH3)O)4", "gases_given_off_less_taken_up": {}, "left_after_its_purge": {"Si*": 16, "C2*": 6.0, "O*": 4.4}, "change_in_solids": {}}, {"dose": "SiH4", "gases_given_off_less_taken_up": {}, "left_after_its_purge": {"Si*": 16, "C2*": 6.0, "O*": 4.4}, "change_in_solids": {}}]}, "simulated_window_up_to_400_°C": {"rev-vdW-DF2": "none", "r²SCAN+rVV10": "none", "optB88-vdW": "none", "RPBE": "none", "agreement": "No functional has one.", "rev-vdW-DF2, if every adsorbate crowds every other": "none", "self-limited growth, without the window's other conditions": {"rev-vdW-DF2": "none", "r²SCAN+rVV10": "none", "optB88-vdW": "none", "RPBE": "225 °C"}}}